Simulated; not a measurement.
{"material": "amorphous SiO₂/largely crystalline HfO₂ with an oxide layer of Ta", "family": "dipole layers between amorphous silica and largely crystalline hafnia", "design": {"dopant": "Ta", "codopant": null, "share": 50}, "added_cations_1e14_per_cm2": {"Ta": 7.26}, "method": "Learned potentials made this structure. NEP89 quenched the two films, and PET-MAD relaxed them, and then, with every mass set to 25 u, melted the middle of the stack at 5000 K, held it at 3200 K for 4.5 ps, cooled it to 1400 K in 9 ps and then to 100 K, and relaxed it. r²SCAN at 500 eV (PAW, Γ point, dipole correction) then relaxed it for up to 12 steps, towards 0.12 eV/Å. Atoms tagged 0 stayed where the potentials put them, and those tagged 2 moved as one body. The undoped stacks' and crystalline oxides' values were calculated beforehand in the DFT code, with the same PAW files. A threshold shift is the vacuum step of a blank, which is the same stack with a layer of HfO₂, less this stack's.", "check_against_measurements": "This method missed its check: for six elements, differences between mean shifts were 0.32 V off, where 0.25 was allowed and predicting no change gives 0.44. That supports a large change's direction, and not its size. The other quantities are unchecked.", "limits": "There is no silicon channel, gate metal or fixed charge, and the layer was put at the interface by hand. The potentials have no explicit long-range electrostatics. PET-MAD's energies favour large dipoles more than r²SCAN's do, so it probably exaggerates differences between layers. The slab's free faces can set its gap. The melt's height is fixed by an assumed volume for each oxide, which the added thickness mostly repeats.", "note": "This is one small glass. Its step scatters from glass to glass by 0.6 to 1.2 V, depending on the layer, so only the mean of many is a prediction. A state's shares are as the DFT code divides it among the atoms, and another division would give other shares.", "zero_of_the_shifts": "The blank only adds HfO₂ to HfO₂, which should shift nothing, yet its vacuum step lies 0.26 ± 0.05 V from that of the stack with no layer, for an unknown cause. So the zero of these shifts is unsure by about that much, and those from the blank were mostly more negative than the measured ones. This layer's mean shift is negative from the blank and positive from the stack with no layer, so the calculation doesn't show which way it moves a threshold.", "threshold_shift_of_all_cells_V": {"mean": -0.119, "standard_error": 0.067, "cells": 127, "mean_from_the_stack_with_no_layer": 0.142}, "r2SCAN": {"vacuum_step_hafnia_less_silica_eV": -2.024, "slab_gap_eV": 4.071, "highest_filled_state_shares": {"Si": 0.0, "O": 0.96, "Hf": 0.01, "Ta": 0.02}, "lowest_empty_state_shares": {"Si": 0.0, "O": 0.33, "Hf": 0.06, "Ta": 0.61}, "threshold_shift_V": 0.092, "largest_force_left_eV_per_angstrom": 0.12, "dopants": {"Ta": {"effective_coordination_number": 4.87, "oxygen_bond_angstrom": 1.929, "share_of_its_oxygens_on_Si": 0.17, "share_of_its_oxygens_on_Hf": 0.6}}, "Si_O_Si_bridges": 45, "oxygens_on_one_Si": 6, "O_O_bonds": 0}, "structure_from_the_learned_potentials": {"cell_angstrom": [10.5, 10.5, 30.0], "elements": "Si O O O O Si Si O O O Si O Si O O Si Si O Si Si O O O O O O O Si O O Si O O O O O O O Si O Si Si O O Si O Si O O O O Si O O O O Si O O O Si O O Si O O Si O O Si Si Si O Hf Hf O O O O O O O O Hf O Hf O O O O O Hf O Hf O Hf O O O O O Hf Hf O O Hf Hf O O O O O Hf Hf O O O O Hf Hf O O O O Hf Hf O O O O Hf Hf O O Hf Hf O Hf Hf O O O Hf O O O Ta Ta Ta O O O Ta O O O Ta Ta O O O O O O O Ta O Ta O O O O", "tags": "0000010110110111001010101011001011000011011001010110110111100001101001002212221211111122212121211221211122121112221111221221121112222221122122111111111111111111111111111111", "positions_angstrom": [[2.89, 8.423, 5.911], [7.888, 6.806, 6.259], [8.286, 2.009, 7.237], [9.665, 8.575, 5.763], [4.387, 8.602, 5.335], [9.544, 0.288, 15.223], [6.776, 9.222, 8.792], [4.193, 3.311, 9.958], [1.966, 1.662, 10.31], [8.072, 8.752, 7.928], [9.352, 10.107, 12.097], [0.108, 5.965, 10.408], [1.938, 3.24, 6.978], [7.304, 0.013, 9.6], [8.534, 6.438, 13.321], [9.064, 5.597, 10.038], [1.843, 8.073, 8.452], [3.144, 2.26, 6.498], [7.961, 7.308, 12.129], [1.388, 6.0, 6.452], [6.283, 2.087, 10.677], [4.971, 0.527, 5.745], [1.665, 9.037, 12.646], [1.742, 9.541, 5.553], [2.832, 8.859, 15.23], [8.966, 5.626, 8.447], [8.712, 4.188, 10.757], [9.473, 3.597, 12.069], [0.643, 9.047, 7.91], [0.4, 2.81, 6.673], [0.362, 1.32, 10.295], [2.182, 4.626, 6.215], [3.982, 8.177, 11.688], [8.519, 3.397, 13.35], [7.006, 9.18, 5.5], [5.868, 2.868, 6.19], [1.496, 6.551, 7.984], [10.315, 5.756, 6.155], [2.392, 8.033, 11.59], [6.006, 8.288, 9.878], [8.16, 8.385, 6.334], [6.821, 0.623, 11.028], [8.006, 6.618, 10.668], [10.125, 0.452, 6.283], [8.85, 5.644, 6.823], [10.206, 2.319, 11.394], [0.329, 9.528, 6.373], [2.014, 8.253, 10.03], [4.987, 1.571, 8.249], [8.091, 0.63, 12.03], [1.966, 6.569, 12.126], [9.874, 1.693, 7.254], [10.475, 10.398, 10.971], [5.643, 10.196, 11.635], [2.157, 7.042, 5.475], [6.437, 7.776, 12.415], [5.491, 8.589, 11.398], [2.112, 4.248, 11.025], [8.901, 8.605, 11.893], [5.635, 9.435, 7.665], [4.702, 1.822, 6.656], [6.578, 3.609, 8.551], [3.113, 8.473, 7.528], [1.09, 5.358, 11.55], [9.885, 10.146, 13.671], [1.97, 3.516, 8.562], [2.594, 3.144, 9.99], [10.328, 1.296, 8.739], [8.047, 4.34, 6.359], [5.53, 2.652, 9.363], [7.188, 3.207, 7.081], [5.518, 9.542, 6.052], [3.528, 2.13, 22.837], [0.027, 0.66, 24.23], [8.648, 7.51, 18.981], [7.023, 2.13, 22.842], [5.272, 4.617, 24.607], [5.278, 7.058, 24.658], [5.37, 0.875, 20.779], [5.279, 9.867, 24.603], [3.451, 1.492, 19.344], [4.905, 7.617, 17.205], [3.974, 4.033, 18.809], [3.552, 10.373, 20.602], [3.519, 2.865, 14.96], [0.145, 4.651, 20.508], [0.024, 4.658, 22.65], [0.022, 7.381, 22.845], [0.032, 9.909, 22.646], [8.112, 10.43, 15.901], [1.78, 9.864, 24.601], [5.269, 7.602, 19.335], [3.525, 4.658, 22.651], [3.539, 4.945, 20.544], [0.025, 2.132, 22.844], [7.066, 4.91, 20.556], [1.62, 6.063, 20.883], [3.525, 7.379, 22.847], [8.773, 4.617, 24.606], [7.029, 8.744, 19.011], [7.03, 7.377, 22.839], [1.536, 1.569, 18.663], [8.972, 6.418, 15.271], [1.823, 3.549, 20.903], [1.779, 1.806, 24.653], [3.528, 0.66, 24.228], [5.233, 2.422, 19.313], [8.771, 7.062, 24.665], [8.669, 8.765, 21.003], [5.213, 10.261, 16.505], [10.19, 0.728, 18.74], [3.531, 9.904, 22.647], [7.026, 5.911, 24.234], [8.774, 3.247, 23.132], [5.215, 3.581, 21.037], [1.974, 8.695, 20.873], [2.399, 0.263, 17.364], [1.554, 0.625, 20.537], [7.024, 0.662, 24.233], [8.775, 8.497, 23.13], [6.778, 2.115, 15.068], [1.773, 4.614, 24.606], [8.779, 9.87, 24.598], [5.431, 6.081, 20.723], [8.689, 2.231, 19.135], [1.775, 8.495, 23.13], [5.208, 2.405, 17.185], [4.072, 9.329, 18.951], [9.781, 1.861, 15.104], [5.273, 1.81, 24.66], [5.274, 3.249, 23.132], [5.278, 8.495, 23.131], [1.769, 7.056, 24.659], [7.026, 9.907, 22.649], [0.021, 5.91, 24.235], [6.963, 10.119, 20.537], [8.89, 3.485, 20.952], [1.776, 3.248, 23.13], [3.522, 5.909, 24.237], [8.821, 5.959, 20.257], [8.773, 1.81, 24.659], [7.026, 4.655, 22.651], [10.294, 10.09, 20.505], [0.311, 7.308, 14.758], [6.878, 0.939, 18.658], [7.116, 7.37, 15.445], [6.613, 0.993, 16.662], [6.179, 6.316, 16.593], [3.782, 3.661, 16.464], [0.296, 9.967, 15.845], [10.477, 3.345, 18.788], [7.598, 4.894, 15.831], [3.495, 9.322, 17.019], [2.158, 8.082, 17.718], [10.45, 8.452, 19.251], [10.052, 4.587, 15.819], [1.131, 8.885, 14.49], [0.848, 4.559, 17.172], [0.626, 5.801, 18.658], [3.455, 6.647, 19.353], [1.93, 2.955, 17.214], [8.243, 2.406, 17.107], [5.29, 8.796, 21.038], [2.36, 5.247, 16.465], [6.764, 6.229, 18.482], [1.67, 7.431, 19.427], [8.618, 0.821, 20.667], [8.314, 3.169, 15.264], [7.04, 3.508, 19.18], [0.137, 4.608, 12.615], [9.122, 7.083, 17.158], [4.96, 5.088, 15.925]]}, "structure_after_r2SCAN": {"cell_angstrom": [10.5, 10.5, 30.0], "elements": "Si O O O O Si Si O O O Si O Si O O Si Si O Si Si O O O O O O O Si O O Si O O O O O O O Si O Si Si O O Si O Si O O O O Si O O O O Si O O O Si O O Si O O Si O O Si Si Si O Hf Hf O O O O O O O O Hf O Hf O O O O O Hf O Hf O Hf O O O O O Hf Hf O O Hf Hf O O O O O Hf Hf O O O O Hf Hf O O O O Hf Hf O O O O Hf Hf O O Hf Hf O Hf Hf O O O Hf O O O Ta Ta Ta O O O Ta O O O Ta Ta O O O O O O O Ta O Ta O O O O", "tags": "0000010110110111001010101011001011000011011001010110110111100001101001002212221211111122212121211221211122121112221111221221121112222221122122111111111111111111111111111111", "positions_angstrom": [[2.89, 8.423, 5.911], [7.888, 6.806, 6.259], [8.286, 2.009, 7.237], [9.665, 8.575, 5.763], [4.387, 8.602, 5.335], [9.726, 0.292, 15.153], [6.776, 9.222, 8.792], [4.214, 3.335, 9.939], [2.008, 1.664, 10.294], [8.072, 8.752, 7.928], [9.404, 10.125, 12.073], [0.149, 5.976, 10.398], [1.938, 3.24, 6.978], [7.309, 0.014, 9.597], [8.666, 6.419, 13.259], [9.105, 5.617, 10.028], [1.843, 8.073, 8.452], [3.144, 2.26, 6.498], [8.022, 7.307, 12.114], [1.388, 6.0, 6.452], [6.274, 2.069, 10.682], [4.971, 0.527, 5.745], [1.782, 9.093, 12.597], [1.742, 9.541, 5.553], [3.019, 8.834, 15.154], [8.966, 5.626, 8.447], [8.754, 4.215, 10.758], [9.54, 3.608, 12.038], [0.643, 9.047, 7.91], [0.4, 2.81, 6.673], [0.405, 1.323, 10.27], [2.182, 4.626, 6.215], [4.05, 8.141, 11.679], [8.598, 3.387, 13.322], [7.006, 9.18, 5.5], [5.868, 2.868, 6.19], [1.496, 6.551, 7.984], [10.315, 5.756, 6.155], [2.464, 8.041, 11.565], [6.037, 8.284, 9.887], [8.16, 8.385, 6.334], [6.858, 0.622, 11.033], [8.057, 6.652, 10.642], [10.125, 0.452, 6.283], [8.85, 5.644, 6.823], [10.262, 2.336, 11.358], [0.329, 9.528, 6.373], [2.056, 8.259, 10.021], [4.987, 1.571, 8.249], [8.156, 0.664, 12.006], [2.0, 6.596, 12.119], [9.874, 1.693, 7.254], [10.524, 10.4, 10.945], [5.73, 10.164, 11.688], [2.157, 7.042, 5.475], [6.489, 7.722, 12.422], [5.557, 8.567, 11.415], [2.162, 4.27, 11.013], [8.908, 8.638, 11.891], [5.635, 9.435, 7.665], [4.702, 1.822, 6.656], [6.578, 3.609, 8.551], [3.113, 8.473, 7.528], [1.14, 5.376, 11.536], [10.009, 10.154, 13.617], [1.97, 3.516, 8.562], [2.621, 3.154, 9.98], [10.328, 1.296, 8.739], [8.047, 4.34, 6.359], [5.54, 2.648, 9.361], [7.188, 3.207, 7.081], [5.518, 9.542, 6.052], [3.758, 2.01, 22.746], [0.257, 0.539, 24.14], [8.86, 7.42, 18.914], [7.253, 2.009, 22.751], [5.502, 4.497, 24.516], [5.508, 6.938, 24.567], [5.597, 0.774, 20.712], [5.509, 9.746, 24.512], [3.67, 1.405, 19.3], [5.099, 7.542, 17.134], [4.194, 3.945, 18.735], [3.775, 10.268, 20.524], [3.735, 2.787, 14.863], [0.361, 4.545, 20.414], [0.254, 4.537, 22.559], [0.252, 7.261, 22.754], [0.263, 9.788, 22.555], [8.313, 10.383, 15.836], [2.01, 9.744, 24.51], [5.477, 7.503, 19.258], [3.755, 4.538, 22.561], [3.762, 4.848, 20.459], [0.255, 2.012, 22.753], [7.282, 4.809, 20.469], [1.824, 5.951, 20.797], [3.756, 7.258, 22.757], [9.003, 4.497, 24.515], [7.246, 8.64, 18.937], [7.26, 7.257, 22.748], [1.769, 1.503, 18.61], [9.173, 6.386, 15.192], [2.036, 3.422, 20.792], [2.01, 1.685, 24.563], [3.758, 0.539, 24.138], [5.448, 2.319, 19.244], [9.002, 6.941, 24.574], [8.896, 8.655, 20.911], [5.407, 10.173, 16.425], [10.423, 0.644, 18.672], [3.762, 9.783, 22.556], [7.256, 5.791, 24.143], [9.004, 3.127, 23.042], [5.439, 3.481, 20.954], [2.202, 8.577, 20.786], [2.62, 0.173, 17.326], [1.775, 0.509, 20.467], [7.254, 0.541, 24.142], [9.005, 8.377, 23.039], [6.942, 2.05, 15.011], [2.003, 4.493, 24.515], [9.01, 9.75, 24.507], [5.658, 5.982, 20.651], [8.907, 2.125, 19.053], [2.005, 8.374, 23.039], [5.398, 2.31, 17.118], [4.301, 9.244, 18.877], [9.952, 1.867, 15.031], [5.503, 1.69, 24.569], [5.505, 3.129, 23.041], [5.508, 8.375, 23.04], [1.999, 6.936, 24.569], [7.256, 9.787, 22.558], [0.251, 5.789, 24.145], [7.18, 10.018, 20.455], [9.12, 3.368, 20.861], [2.006, 3.127, 23.039], [3.753, 5.789, 24.146], [9.047, 5.845, 20.162], [9.004, 1.69, 24.568], [7.257, 4.535, 22.56], [10.521, 9.987, 20.415], [0.456, 7.345, 14.701], [7.083, 0.83, 18.583], [7.302, 7.316, 15.377], [6.797, 0.905, 16.585], [6.383, 6.245, 16.524], [3.994, 3.576, 16.365], [0.502, 10.019, 15.785], [10.681, 3.259, 18.682], [7.799, 4.857, 15.811], [3.702, 9.226, 16.944], [2.379, 7.972, 17.629], [10.672, 8.349, 19.167], [10.241, 4.557, 15.73], [1.304, 8.912, 14.44], [1.049, 4.468, 17.069], [0.852, 5.704, 18.554], [3.673, 6.552, 19.296], [2.154, 2.87, 17.135], [8.42, 2.335, 17.045], [5.512, 8.692, 20.955], [2.554, 5.142, 16.338], [6.972, 6.131, 18.413], [1.882, 7.32, 19.333], [8.838, 0.711, 20.584], [8.455, 3.128, 15.22], [7.255, 3.4, 19.111], [0.202, 4.611, 12.604], [9.314, 7.031, 17.082], [5.167, 5.011, 15.85]]}, "run_times": ["melt and quench of 2 cells with the learned potential PET-MAD, 64 runs (172 atoms): 2,169 to 5,211 s each on 4 vCPUs (AMD EPYC, Intel Xeon).", "r²SCAN relaxation, 128 runs (172 atoms): 123 to 933 s each on 16 vCPUs (AMD EPYC, Intel Xeon).", "HSE06 single point, 4 runs (172 atoms): 501 to 856 s each on 16 vCPUs (AMD EPYC, Intel Xeon)."]}